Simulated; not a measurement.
{"formula": "GaAs", "space_group": "F-43m", "property": "band gap under pressure", "method": {"name": "r²SCAN, from cells of slightly less and more volume with the shape and atoms relaxed, at 0 K", "program": "dft", "known_error": "In our tests of r²SCAN on nine mostly stiff crystals without moments, the gap's dE/d ln V was on average 1.0 eV from the measured one and its dE/dP 7 meV per GPa, though a soft crystal's error per GPa can be many times that."}, "values": {"gap_slope_with_pressure_meV_per_GPa": 111, "gap_slope_with_log_volume_eV": -8.02, "least_direct_gap_slope_with_log_volume_eV": -8.02, "hydrostatic_bulk_modulus_GPa": 72.5}, "measured": ["The measured bulk modulus is 74.8 GPa (quoted by Toher et al., arXiv:1611.05714, 2016).", "Crystals usually soften as they warm, so a modulus that is measured at room temperature tends to lie below the true one at 0 K.", "Measured: bulk modulus 75.5 GPa (zincblende, 300 K).", "Measured: bulk modulus 76.9 GPa (extrapolated to 0 K).", "Measured: pressure slope of the gap 110 meV/GPa (conduction band edge shift under hydrostatic pressure).", "Measured: pressure slope of the gap 115 meV/GPa (zincblende, direct gap)."], "structure": {"cell": {"a": 5.666}, "sites": [["Ga", "4a", 0, 0, 0], ["As", "4c", 0.25, 0.25, 0.25]], "relaxed_in": "r²SCAN", "starting_structure": "a measured one from the Crystallography Open Database"}, "ground_state": {"method": "r²SCAN", "program": "dft", "energy_above_hull_meV_per_atom": 0, "band_gap_eV": 0.96, "magnetic_order": "none"}, "notes_on_the_results": {"notes": ["With 2% less and more volume (steps of 0.02 in ln V), and the shape and atoms relaxed, the pressure changes by +1.52 and −1.38 GPa, which is a bulk modulus of 72.5 GPa.", "The r²SCAN gap changes by +161 meV when squeezed and by −160 meV when stretched, so dE/d ln V is −8.02 eV and dE/dP is 110.6 meV per GPa.", "The gap stays direct, so the least direct gap has nearly the same slope.", "The remaining notes are on the crystal's structure and ground state.", "At its size, the gap in r²SCAN is typically 20 to 40% too narrow, by our tests, and can be under half the real one."]}, "run_times": {"this_property": ["r²SCAN relaxation in a fixed cell, 3 runs (2 atoms, 9×9×9 k-mesh, 1 step): 3 to 4 s each on 4 vCPUs, summing to 11 s.", "r²SCAN single point with band energies, 3 runs (2 atoms, bands at 32 k-points): from 2 s (6×6×6 k-mesh) to 3 s (8×8×8 k-mesh) on 4 vCPUs (Intel Xeon), summing to 7 s.", "Together these used 72 vCPU-seconds."]}}